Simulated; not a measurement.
{"what": "One Ar atom of 25 eV hits bare GaN(10-10), along the normal, as an ion from a plasma would", "aimed_at": "point 2 of an evenly scattered sequence", "series": "Other records change one of the energy, the projectile, the angle, the aim and the surface.", "method": "Born–Oppenheimer dynamics on r²SCAN forces from plane-wave PAW DFT in VASP, at a cutoff of 400 eV, with the PAW files Ga_d_GW, N_GW_new and Ar_GW, the Γ point, Gaussian smearing of 0.08 eV and no dipole correction. Our script moved the atoms by velocity Verlet, with a varying time step. The slab was relaxed in r²SCAN, to forces of 0.03 eV/Å, and starts at rest, with no thermal or zero-point motion. The Ar arrives as a neutral atom with 25 eV far from the surface, and stands for an ion that has been neutralised on its way in. The atoms at the slab's back are on weak springs, with friction and a mass of at least 16 daltons, so that they take up the shock as a deep solid would. Atoms over 5.6 Å to the side of the first contact have a weaker friction, which takes up what would have spread sideways, unless the projectile has touched them or they're off their sites. Spin-polarised states are tried as atoms come loose. They're also tried every 70 steps while a bond is broken. From 110 fs on, up to 32 more trials come every four steps while a recoil of B, C, N, O, S, Se, Mo or W that has been torn from its bonds has no moment, or has come back with a high spin (when a lower one is tried), and up to 20 of them every ten steps while a bond is broken and there's no spin. A torn recoil counts as loose. If a trial's state is lower, and the atom or group that gains the moment is loose, that gets the difference back as motion, having been pulled back by too high a state. Otherwise the difference is lost. Whatever comes clear of the slab is taken out of the cell, and its energy is corrected for the rest of its way by calculating it and the slab apart. The run ends 60 fs after the last atom had 1 eV or was on its way out, or at a limit of time or steps. It goes on for up to 510 fs after the hardest collision while a halogen, or a projectile heavier than He, is driven in and most of the energy is potential, since it may then rebound. If a bond has changed, an atom other than H is over 2 Å from its place, or the slab has gained or lost an atom, it's then relaxed with its back held, which is a sudden quench.", "surface": "The slab was cut from the bulk crystal, with 4 bilayers and a bare, relaxed back. The lowest 2 are held. For this impact it was repeated sideways, to 2 times the area and thickened by 2.8 Å of its crystal. The cell is Ga₁₂₀N₁₂₀, over 197 Å², and 11.9 Å thick. Here only 48 atoms count as its back, and the rest are free.", "known_errors": "This is one trajectory, and no yield or mean. The first collision changes smoothly with the aim and the energy, but what leaves and what damage stays can change wholly with a shift of a few tenths of an Å, as a real surface's vibrations would bring. The surface is undamaged, where one under a plasma is soon disordered. The electrons stay in their ground state, so an ion's neutralisation energy and any heating of the electrons are left out. Along the part of its path that lies no more than 1 Å outside the slab, Lindhard and Scharff's formula puts the projectile's loss to them at 0.4 eV (1% of its energy), which is only a rough guide for so slow an atom. The usual cells' sizes and frictions were tested with the learned potential NEP89 and a ZBL repulsion, on 780 impacts of Ar at 25 to 75 eV on 13 surfaces, against cells of about 800 to 1,500 atoms, which for the amorphous ones were wider but no deeper. The projectile's fate was the same in 97%, and the energy that it kept differed by a mean 0.4% of the impact's. Where either cell lost an atom off its top, both lost as many in about 70%. The counts of broken bonds differed by 28% of their mean. This sort of impact hasn't been checked against measurements.", "depths": "Depths count down from the host's top, which is the highest atom of its own elements in the slab at rest, outside any loose molecule, and are negative above that. Bonds are judged by distance.", "first_atoms_near_the_line_of_flight_in_r²SCAN": [{"atom": "N", "depth_Å": 0.0, "off_the_line_by_Å": 1.16, "bonded_to": "3 Ga", "its_shortest_bond_Å": 1.81, "Bader_charge_e": -1.52}, {"atom": "Ga", "depth_Å": 0.82, "off_the_line_by_Å": 0.76, "bonded_to": "4 N", "its_shortest_bond_Å": 1.89, "Bader_charge_e": 1.61}, {"atom": "N", "depth_Å": 2.76, "off_the_line_by_Å": 0.41, "bonded_to": "4 Ga", "its_shortest_bond_Å": 1.93, "Bader_charge_e": -1.6}, {"atom": "Ga", "depth_Å": 2.81, "off_the_line_by_Å": 1.97, "bonded_to": "4 N", "its_shortest_bond_Å": 1.93, "Bader_charge_e": 1.58}], "outcome_in_r²SCAN": "The Ar is reflected, and keeps 5.00 eV (20.0% of its energy). Nothing else leaves within 500 fs. No bond is left broken or new.", "the_trajectory_in_r²SCAN": {"fs": 500, "steps": 216, "the_projectile's_greatest_depth_Å": -0.51, "its_closest_approaches_Å": {"Ga": 1.66, "N": 1.84}, "what_came_clear": [{"what": "Ar", "through": "the top", "clear_after_fs": 105, "kinetic_energy_far_away_eV": 5.0, "degrees_from_the_normal": 17, "turned_by_degrees": 163, "cost_of_the_rest_of_its_way_when_taken_out_eV": 0.02}], "greatest_kinetic_energy_of_one_of_the_slab's_atoms_eV": {"Ga": {"in_the_trajectory": 5.84, "from_a_head-on_collision_of_two_free_atoms": 23.16}, "N": {"in_the_trajectory": 3.75, "from_a_head-on_collision_of_two_free_atoms": 19.22}}, "where_the_energy_is_at_the_end_eV": {"the_motion_of_all_that_left": 5.0, "the_motion_of_all_that_stayed": 6.68, "potential_energy": 7.26, "taken_up_by_friction": 6.46, "lost_by_the_total's_error": -0.41}, "some_steps": {"columns": ["fs", "the projectile's depth, Å", "its kinetic energy, eV", "its nearest atom, Å", "the slab's kinetic energy, eV", "the potential energy, eV"], "rows": [[1.2, -3.17, 25.01, "N 3.38", 0.0, -0.01], [7.1, -2.52, 24.78, "N 2.78", 0.0, 0.23], [13.0, -1.88, 23.17, "N 2.23", 0.05, 1.79], [20.4, -1.16, 15.67, "N 1.85", 1.41, 7.96], [29.3, -0.59, 2.97, "Ga 1.66", 5.58, 16.56], [33.0, -0.51, 0.72, "Ga 1.70", 9.41, 14.89], [52.4, -0.97, 3.58, "N 2.36", 9.06, 12.4], [68.1, -1.66, 4.8, "Ga 3.02", 7.36, 12.88], [81.4, -2.28, 5.01, "Ga 3.47", 5.53, 14.5], [94.6, -2.9, 5.04, "Ga 3.96", 6.33, 13.64], [136.7, null, null, null, 10.05, 9.82], [466.9, null, null, null, 5.77, 8.68]]}}, "the_hardest_collision": {"about": "The step with the greatest force on the projectile, before anything had left. Its potential energy counts from the slab at rest and the projectile far away, and is a single point in each method on r²SCAN's structures.", "fs": 29.3, "depth_Å": -0.59, "nearest_atom": "Ga", "distance_Å": 1.66, "r²SCAN_force_eV_per_Å": 32.6, "the_projectile's_kinetic_energy_eV": 2.97, "potential_energy_eV": {"r²SCAN": 16.56, "r²SCAN+rVV10": 16.33, "PBEsol": 15.52, "RPBE": 17.25}, "the_methods'_spread": "1.73 eV, which is 7% of the impact's energy"}, "starting_structure": {"about": "36 atoms at and beneath the first contact, relaxed in r²SCAN. All places are in Cartesian Å, with x and y from the aim, and z from the host's top. The line of flight crosses x = y = 0 at z = 1.99.", "cell": [[10.845, 0.0, 0.0], [0.97, 18.19, 0.0], [0.0, 0.0, 25.9]], "r²SCAN_gap_on_these_k-points_eV": 1.95, "atoms": ["N -1.03 -0.54 0.00", "N 1.76 0.98 0.00", "N -3.83 -2.05 0.00", "N 4.56 2.49 0.00", "N 1.44 -5.08 0.00", "Ga -0.16 -2.11 -0.27", "Ga 2.63 -0.59 -0.27", "Ga -2.63 2.44 -0.27", "Ga 0.17 3.95 -0.27", "Ga -2.96 -3.62 -0.27", "Ga -2.72 -0.76 -0.81", "Ga 2.87 2.27 -0.81", "Ga 2.54 -3.79 -0.81", "Ga 0.07 0.76 -0.82", "Ga -0.25 -5.31 -0.82", "N 1.63 -2.07 -0.91", "N -3.63 0.96 -0.91", "N 1.95 3.99 -0.91", "N -0.85 2.47 -0.91", "N -1.17 -3.59 -0.91", "N 4.41 -0.56 -0.91", "N -2.44 -1.30 -2.76", "N 3.15 1.73 -2.76", "N 0.35 0.21 -2.76", "Ga 1.29 -1.49 -2.81", "Ga -1.18 3.06 -2.81", "Ga -1.51 -3.00 -2.81", "Ga 4.08 0.03 -2.81", "Ga -3.97 1.54 -2.81", "Ga -1.34 -0.01 -3.67", "Ga 1.46 1.51 -3.67", "N 0.20 -2.83 -3.69", "N -2.26 1.72 -3.69", "N 3.00 -1.31 -3.69", "N 0.53 3.24 -3.69", "N -1.03 -0.56 -5.53"]}, "run_times": ["r²SCAN relaxation in VASP (240 atoms): 4,688 s on 32 vCPUs (Intel Xeon).", "single points of a free atom or molecule in VASP, in several spin states (r²SCAN) (1 atoms): 32 s on 16 vCPUs (AMD EPYC).", "a leg of a r²SCAN trajectory in VASP, 10 runs (241 atoms): 2,285 to 8,697 s each on 32 vCPUs (AMD EPYC, Intel Xeon).", "single points in VASP (r²SCAN, r²SCAN+rVV10, PBEsol, RPBE), 2 runs (240 to 241 atoms): 1,331 to 2,270 s each on 32 vCPUs (AMD EPYC, Intel Xeon).", "single points of a free atom or molecule in VASP, in several spin states (r²SCAN, r²SCAN+rVV10, PBEsol, RPBE) (1 atoms): 54 s on 16 vCPUs (AMD EPYC).", "r²SCAN single point in VASP, with Bader's charges by critic2 (240 atoms): 764 s on 32 vCPUs (Intel Xeon)."]}